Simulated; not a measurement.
{"formula": "NaSi3BO8", "space_group": "P-1", "property": "a first look at the mean thermal expansion and, from orthorhombic up, each axis's", "method": {"name": "quasi-harmonic phonons in a learned potential, starting from the crystal as relaxed in r²SCAN", "program": "the learned potential PET-MAD", "settings": {"potential": "PET-MAD"}, "run_in": "PET-MAD", "by_quantity": ["bulk modulus: PET-MAD, Reuss's bound at 300 K, on a structure that the potential relaxed and DFT didn't", "Grüneisen parameter: PET-MAD, quasi-harmonic to first order, on a structure that the potential relaxed and DFT didn't, at 300 K", "heat capacity: PET-MAD, quasi-harmonic to first order, at constant pressure, on a structure that the potential relaxed and DFT didn't, at 300 K", "linear thermal expansion: PET-MAD, quasi-harmonic to first order, on a structure that the potential relaxed and DFT didn't, at 300 K; a mean over directions", "mean linear thermal expansion: PET-MAD, quasi-harmonic to first order, on a structure that the potential relaxed and DFT didn't; a mean over directions"], "in_general": "The potential, not DFT, relaxes the crystal, whose phonons are calculated with it pulled and pushed. Grüneisen's relation gives the expansion, at the volume of 0 K. A potential's phonons can change erratically with strain. Which axis expands most is often wrong. The potential gives the forces and stresses. Our own scripts relax the crystal and take its compliance and force constants by finite differences, phonopy interpolates those, and the scripts sum over the modes.", "caveats": ["This first-order formula was chosen here over the full quasi-harmonic one because it matched measured expansions better, and this crystal may have been among those compared."]}, "structure": {"cell": {"a": 6.818, "b": 7.194, "c": 7.441, "alpha": 115.37, "beta": 100.68, "gamma": 107.03}, "sites": [["Na", "2i", 0.1322, 0.2629, 0.2483], ["Si", "2i", 0.2096, 0.8161, 0.1964], ["Si", "2i", 0.3192, 0.8028, 0.6009], ["Si", "2i", 0.3541, 0.5471, 0.8192], ["B", "2i", 0.2216, 0.173, 0.8523], ["O", "2i", 0.0035, 0.143, 0.8722], ["O", "2i", 0.2035, 0.7085, 0.3491], ["O", "2i", 0.2119, 0.9427, 0.7492], ["O", "2i", 0.2349, 0.6506, 0.982], ["O", "2i", 0.2721, 0.2801, 0.7303], ["O", "2i", 0.2748, 0.571, 0.6101], ["O", "2i", 0.3827, 0.3103, 0.0735], ["O", "2i", 0.4181, 0.0619, 0.3256]], "relaxed_in": "r²SCAN", "starting_structure": "a measured one from the Crystallography Open Database"}, "values": {"mean_linear_thermal_expansion_at_300_K_by_a_learned_potential_in_10⁻⁶/K": 6.8, "mean_linear_thermal_expansion_from_300_to_1000_K_by_a_learned_potential_in_10⁻⁶/K": 8.7, "mean_Grüneisen_parameter_at_300_K_by_a_learned_potential": 0.6, "thermal_pressure_coefficient_at_300_K_by_a_learned_potential_in_MPa/K": 1.34, "Reuss_bulk_modulus_at_300_K_by_a_learned_potential_in_GPa": "64.1 (and 68.2 at 0 K without vibrations)", "heat_capacity_at_constant_pressure_at_300_K_by_a_learned_potential_in_J/(K·mol_of_atoms)": 15.3, "thermal_expansion_along_a_at_300_K_by_a_learned_potential_in_10⁻⁶/K": null, "thermal_expansion_along_b_at_300_K_by_a_learned_potential_in_10⁻⁶/K": null, "thermal_expansion_along_c_at_300_K_by_a_learned_potential_in_10⁻⁶/K": null}, "notes_on_the_results": {"notes": ["Thermal expansion, quasi-harmonic to first order, in the learned potential PET-MAD, which learned r²SCAN. The potential itself relaxed the crystal, to 11.32 Å³ per atom, and every value here is for that structure, which DFT didn't relax. The phonons are on a dense mesh, with the crystal pulled and pushed a little. This tool gives the axes only where the symmetry is clearly orthorhombic or higher. It leaves out electrons, spins, defects, melting and other changes of phase, and any anharmonicity beyond the modes' shift with strain.", "At 300 K the mean linear coefficient is 6.8 × 10⁻⁶/K. The mean coefficient is 2.9 at 100 K, 5.4 at 200 K, 7.8 at 400 K, 8.4 at 500 K, 9.1 at 700 K, 9.5 at 1000 K and 9.7 at 1300 K, and averages 8.7 from 300 to 1000 K. The modes and the stiffness are kept as at 0 K, so a real crystal's coefficient usually rises further when hot.", "At 300 K the coefficient is the mean Grüneisen parameter, 0.60, times the heat capacity, 2.21 J/(K cm³), over three times the bulk modulus, 65.1 GPa by Reuss's bound, all at the volume that zero-point motion gives at 0 K. The first two multiply to the thermal pressure coefficient, by which the pressure rises at fixed volume: 1.34 MPa/K.", "The lowest third of the modes, at 180 cm⁻¹ on average and with 59% of their kinetic energy on O, have a Grüneisen parameter of 0.85, and add 4.9 × 10⁻⁶/K to the mean coefficient. For the middle third (465 cm⁻¹, 71% on O) those are 0.31 and 1.3, and for the highest (963 cm⁻¹, 54% on O) 0.46 and 0.6.", "Zero-point motion changes the static crystal's volume by +0.99%, and warming to 300 K by a further +0.35%. That takes the bulk modulus from the static crystal's 68.2 GPa to 64.1. The heat capacity at 300 K is 15.2 J/(K·mol of atoms) at constant volume, and 15.3 at constant pressure."]}, "run_times": {"this_calculation": ["The learned potential PET-MAD, relaxation (26 atoms): 25 s on 4 vCPUs (AMD EPYC).", "The learned potential PET-MAD, relaxation, and quasi-harmonic phonons in supercells (26-atom unit cell): 6.0 min on 4 vCPUs (AMD EPYC).", "Together these used 26 vCPU-minutes."]}}